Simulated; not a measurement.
{"subject": "A step of wet etching: the Si–Ge bond of SiH(GeH₃)(OH)–GeH₃, attacked in water by H₃O⁺ (hydrolysis), with 3 further water molecules", "context": "The cluster is a free molecule that stands for one site of SiGe, with no lattice to hold it. The etchant is met in acid baths. Clusters and etchants are crossed systematically, so this needn't be a workable etch, and one step's rate isn't a film's etch rate.", "cluster_smiles": "O[SiH:1]([GeH3])[GeH3:2]", "etchant_smiles": "[OH3+:3]", "numbered_atoms": "1 is the centre, 2 leaves it, and 3 or an atom like it attacks. Protons on N, O, S and halogens are free to move, so the names are of the starting forms.", "total_charge": 1, "method": {"search": "A learned potential (OrbMol-v2), with a correction for the solvent that we fitted to DFT, searched at random for the complexes, intermediates and saddles, with protons passing directly or by way of the other molecules. It kept only paths on which the named etchant breaks the named bond, though a water may bind the centre too, and which leave the cluster's other bonds whole. So an attack by another of the molecules, on another bond or on a capping group may be faster. Most of that search ran on a quicker network that we taught to copy the potential, which then refined the lowest. All structures are closed shells, so no path by way of radicals, or of the solid's own electrons and holes, was searched.", "structures_and_vibrations": "B3LYP-D4 in PySCF, in a C-PCM continuum of water with SMD's radii (but at least 2 Å for metals), then converged the lowest candidates, followed each saddle downhill to both its ends by relaxations in short steps, and gave the vibrations, by differences of its forces. Its basis is def2-SVP on H to F, and def2-TZVP on heavier atoms without the main groups' f functions, with diffuse functions on N, chalcogens and halogens. Every structure, vibration and energy here is from DFT or beyond. ", "energies": "Final energies are single points by PySCF, in the def2-TZVPD basis with density fitting, in SMD's continuum of water at 25 °C, with SMD18's radii for Br and I and at least 2 Å for each metal. Elements past Kr have def2's scalar-relativistic core potentials, and there is no other relativity, no spin–orbit coupling and no counterpoise correction. The second continuum is C-PCM, with 1.2 times the van der Waals radii (1.32 Å for H, and at least 2.4 Å for metals) and no surface tensions. The values in a vacuum are on the same structures. There most ions with two or more negative charges don't bind their last electrons, which only the basis holds in. CCSD(T) is a composite estimate of its basis limit in a vacuum, with ωB97M-V's solvation energy added: Hartree–Fock in quadruple zeta, MP2's correlation extrapolated from triple and quadruple zeta (both by PySCF), and Psi4's DLPNO-CCSD(T) less its local MP2 in triple zeta, with its normal cut-offs, but for a tight one on pairs and looser ones on triples. The bases are jun-cc-pV(n+d)Z for H, B to F and Al to Cl, cc-pwCVnZ for the d block, and aug-cc-pwCVnZ less its highest diffuse shell for the heavier p block, with core potentials from Cu on. The d block's outer cores and the heavier p block's d shells are correlated, and other cores are frozen. On 14 small reactions of ours, the local approximation was 0.014 eV (0.6% of their mean size) from canonical CCSD(T) on average, and at most 0.04 eV (3%), and bound every complex a little too weakly.", "charges_and_bond_orders": "Charges, Wiberg's bond orders (both in intrinsic atomic orbitals) and frontier levels are ωB97M-V's in SMD. Atoms are numbered by their lines in that point's own structure, and angles are in degrees.", "free_energies": "A free energy adds to each method's energy the zero-point and thermal terms of a rigid rotor and harmonic oscillator, with Grimme's free-rotor entropy for soft modes, at 1 mol/L. Each state is the lowest arrangement that was found for it, with no symmetry number or entropy of conformers, so values are for one bond. Changes of conformer and of hydrogen bonds, the moves of protons away from an intermediate's centre or within the reactants' and products' complexes, and a metal's uptake of water are all taken to be fast.", "barriers_and_rates": "The barrier is the largest rise in free energy along the path, from the separate reactants, their complex, or any intermediate that is reached before that rise's top. B3LYP-D4, with estimated thermal terms, judges which minima off the path are so reached. But where such a minimum seemed deep enough to raise the barrier, and its way in lay within about 30 kJ/mol of that top, ωB97M-V at 25 °C settles it for all methods. Every method's barrier is along the path that is lowest by ωB97M-V, which needn't be its own lowest. Rates are Eyring's, with no tunnelling or recrossing. The continuum is that of pure water at 25 °C at every temperature, which is a rough stand-in for a hot or concentrated bath, and its own entropy is counted in the energy. Bringing molecules together costs a gas's entropy here, so a barrier from the separate reactants probably grows too fast with temperature, by roughly 15 kJ/mol in 100 K, and these rates give no reliable activation energy."}, "known_errors": "These calculations missed their check against measurements, in every method. On 31 measured rates of molecules in water, ωB97M-V's barriers are 13 kJ/mol (17%) off on average, which is over a hundredfold in rate. It orders 49 of 53 clearly different pairs of molecules' rates rightly, but its differences are about as far off as the measured ones are large. Against 19 etch rates of Si, Ge and their compounds, each taken as one site's barrier, it's 27 kJ/mol (30%) off, and orders only 16 of 21 clear pairs rightly, so it doesn't predict selectivities. Its 22 activation energies are 30 kJ/mol (51%) too low on average. No molecule tested an oxidation, fluoride's attack on Si, or any bond of Si or Ge but Si–O, and nothing tested HfO₂, ZrO₂, a low-k film or any III–V compound but AlN. For bonds of Ge, ωB97M-V rightly makes SiGe slower than Si in TMAH, but with a barrier 40 kJ/mol (46%) too high. That of Ge in H₂O₂ is 57 (83%) too high, which wrongly makes it slower than Si there, though it really etches far faster. H₃O⁺ has to stay beside the bond, and one of its own few waters attacks, so its barrier is probably higher than in a bath. Water's own path also runs in such a bath, so a barrier above water's doesn't mean that this etchant slows the step. In our own tests, three new searches in place of the one, with an earlier and less thorough way of following them up, moved 102 barriers by 4 kJ/mol (6%) on average, 13 of them by over 10, and by at most 26. Converging and vibrating the structures again in a triple-zeta basis on every atom moved 21 smaller cases' barriers by 1.2 kJ/mol (1.4%) on average, and by at most 4. The forces leave out the grid's response. Adding it, on a finer grid, moved 34 structures' free energies by 0.3 kJ/mol on average (0.4% of a typical barrier), and by at most 3.", "separate_reactants": {"about": "The zero of every level is the cluster alone at 1 mol/L, and the etchant together with its waters at 1 mol/L, each in the continuum.", "cluster": {"centre": "Si2", "centre's_charge": 0.78, "centre's_neighbours": [{"atoms": "Si2–Ge4", "group": "GeH₃, which leaves", "length_ang": 2.397, "bond_order": 0.95, "charge": 0.18}, {"atoms": "Si2–O1", "group": "OH", "length_ang": 1.675, "bond_order": 0.74, "charge": -0.91, "hydrogen_bonds_accepted": 0, "angle_from_the_leaving_atom": 111}, {"atoms": "Si2–Ge3", "group": "GeH₃", "length_ang": 2.397, "bond_order": 0.95, "charge": 0.18, "angle_from_the_leaving_atom": 110}, {"atoms": "Si2–H6", "group": "H", "length_ang": 1.485, "bond_order": 0.93, "charge": -0.14, "angle_from_the_leaving_atom": 110}], "highest_filled_eV": -9.087, "lowest_empty_eV": 0.9}, "etchant_with_its_waters": {"molecules": "H₃O⁺ + 3 H₂O", "highest_filled_eV": -12.24, "imaginary_modes_counted_as_real_per_cm": ["30i"]}}, "mechanism": "direct: no adduct of the new group was found to lie on the path", "lowest_path_found": [{"point": "the reactants' complex", "molecules": "Ge₂SiH₈O + H₃O⁺ + 3 H₂O", "free_energy_at_25_C_kJ_per_mol": {"ωB97M-V": 28.8, "PBE0-D3(BJ)": 22.0, "r²SCAN-D4": 25.8, "LC-ωPBE-D3(BJ)": 28.6, "ωB97M-V in C-PCM": 39.0}, "energy_without_thermal_terms_by_ωB97M-V_kJ_per_mol": -37.3, "centre": "Si2", "centre's_charge": 0.74, "centre's_neighbours": [{"atoms": "Si2–Ge4", "group": "GeH₃, which leaves", "length_ang": 2.389, "bond_order": 0.98, "charge": 0.23}, {"atoms": "Si2–O1", "group": "OH", "length_ang": 1.685, "bond_order": 0.72, "charge": -0.87, "hydrogen_bonds_accepted": 1, "angle_from_the_leaving_atom": 107}, {"atoms": "Si2–Ge3", "group": "GeH₃", "length_ang": 2.396, "bond_order": 0.96, "charge": 0.2, "angle_from_the_leaving_atom": 113}, {"atoms": "Si2–H10", "group": "H", "length_ang": 1.489, "bond_order": 0.91, "charge": -0.15, "angle_from_the_leaving_atom": 110}]}, {"point": "saddle 1", "what": "Between the two ends of its descents, Si2–O6 forms, Si2–Ge4 breaks and H20 moves from O6 to O7.", "unstable_mode_per_cm": "53i", "that_mode_mostly_changes": ["Si2–Ge4"], "free_energy_at_25_C_kJ_per_mol": {"ωB97M-V": 133.9, "PBE0-D3(BJ)": 135.6, "r²SCAN-D4": 132.7, "LC-ωPBE-D3(BJ)": 151.7, "ωB97M-V in C-PCM": 162.0}, "energy_without_thermal_terms_by_ωB97M-V_kJ_per_mol": 63.7, "centre": "Si2", "centre's_charge": 1.18, "centre's_neighbours": [{"atoms": "Si2–Ge4", "group": "GeH₃, which leaves", "length_ang": 3.35, "bond_order": 0.17, "charge": -0.37}, {"atoms": "Si2–O1", "group": "OH", "length_ang": 1.691, "bond_order": 0.66, "charge": -0.84, "hydrogen_bonds_accepted": 1, "angle_from_the_leaving_atom": 76}, {"atoms": "Si2–Ge3", "group": "GeH₃", "length_ang": 2.382, "bond_order": 0.95, "charge": 0.18, "angle_from_the_leaving_atom": 79}, {"atoms": "Si2–O6", "group": "OH", "length_ang": 1.699, "bond_order": 0.67, "charge": -0.83, "hydrogen_bonds_accepted": 1, "angle_from_the_leaving_atom": 177}, {"atoms": "Si2–H10", "group": "H", "length_ang": 1.475, "bond_order": 0.89, "charge": -0.16, "angle_from_the_leaving_atom": 76}], "other_changing_bonds": [{"atoms": "O6–H20", "length_ang": 1.469, "bond_order": 0.21}, {"atoms": "O7–H20", "length_ang": 1.046, "bond_order": 0.61}]}, {"point": "intermediate 1", "what": "an intermediate with the bond broken and a new group on the centre", "molecules": "GeSiH₆O₂ + GeH₃⁻ + 2 H₃O⁺ + H₂O", "free_energy_at_25_C_kJ_per_mol": {"ωB97M-V": 119.0, "PBE0-D3(BJ)": 116.4, "r²SCAN-D4": 109.2, "LC-ωPBE-D3(BJ)": 137.6, "ωB97M-V in C-PCM": 136.3}, "energy_without_thermal_terms_by_ωB97M-V_kJ_per_mol": 54.7, "centre": "Si2", "centre's_charge": 1.25, "centre's_neighbours": [{"atoms": "Si2–Ge4", "group": "GeH₃, which leaves", "length_ang": 4.17, "bond_order": 0, "charge": -0.3}, {"atoms": "Si2–O1", "group": "OH", "length_ang": 1.68, "bond_order": 0.67, "charge": -0.86, "hydrogen_bonds_accepted": 1, "angle_from_the_leaving_atom": 82}, {"atoms": "Si2–Ge3", "group": "GeH₃", "length_ang": 2.385, "bond_order": 0.95, "charge": 0.2, "angle_from_the_leaving_atom": 153}, {"atoms": "Si2–O8", "group": "OH", "length_ang": 1.659, "bond_order": 0.75, "charge": -0.85, "hydrogen_bonds_accepted": 1, "angle_from_the_leaving_atom": 45}, {"atoms": "Si2–H10", "group": "H", "length_ang": 1.482, "bond_order": 0.88, "charge": -0.18, "angle_from_the_leaving_atom": 80}]}, {"point": "saddle 2", "what": "Between the two ends of its descents, H24 moves from O8 to Ge4 and H25 moves from O6 to O8.", "unstable_mode_per_cm": "872i", "that_mode_mostly_changes": ["O8–H24", "Ge4–H24", "O8–H25", "O6–H25"], "free_energy_at_25_C_kJ_per_mol": {"ωB97M-V": 113.0, "PBE0-D3(BJ)": 105.6, "r²SCAN-D4": 94.5, "LC-ωPBE-D3(BJ)": 125.8, "ωB97M-V in C-PCM": 125.4}, "energy_without_thermal_terms_by_ωB97M-V_kJ_per_mol": 61.9, "note": "By ωB97M-V, with the thermal terms, it lies under a neighbouring minimum, and so is no barrier from that side.", "centre": "Si2", "centre's_charge": 1.24, "centre's_neighbours": [{"atoms": "Si2–Ge4", "group": "GeH₃, which leaves", "length_ang": 4.117, "bond_order": 0, "charge": -0.17}, {"atoms": "Si2–O1", "group": "OH", "length_ang": 1.683, "bond_order": 0.67, "charge": -0.86, "hydrogen_bonds_accepted": 1, "angle_from_the_leaving_atom": 83}, {"atoms": "Si2–Ge3", "group": "GeH₃", "length_ang": 2.386, "bond_order": 0.95, "charge": 0.19, "angle_from_the_leaving_atom": 152}, {"atoms": "Si2–O8", "group": "OH", "length_ang": 1.654, "bond_order": 0.76, "charge": -0.85, "hydrogen_bonds_accepted": 1, "angle_from_the_leaving_atom": 42}, {"atoms": "Si2–H10", "group": "H", "length_ang": 1.482, "bond_order": 0.88, "charge": -0.18, "angle_from_the_leaving_atom": 81}], "other_changing_bonds": [{"atoms": "Ge4–H24", "length_ang": 1.945, "bond_order": 0.42}, {"atoms": "O6–H25", "length_ang": 1.14, "bond_order": 0.48}, {"atoms": "O8–H24", "length_ang": 1.152, "bond_order": 0.47}, {"atoms": "O8–H25", "length_ang": 1.284, "bond_order": 0.35}], "other_imaginary_modes_counted_as_real_per_cm": ["30i"]}, {"point": "the products' complex", "molecules": "GeSiH₆O₂ + GeH₄ + H₃O⁺ + 2 H₂O", "energy_without_thermal_terms_by_ωB97M-V_kJ_per_mol": -99.9, "centre": "Si2", "centre's_charge": 1.25, "centre's_neighbours": [{"atoms": "Si2–Ge4", "group": "GeH₄, which leaves", "length_ang": 4.611, "bond_order": 0, "charge": 0.39}, {"atoms": "Si2–O1", "group": "OH", "length_ang": 1.642, "bond_order": 0.8, "charge": -0.92, "hydrogen_bonds_accepted": 0}, {"atoms": "Si2–Ge3", "group": "GeH₃", "length_ang": 2.393, "bond_order": 0.93, "charge": 0.16}, {"atoms": "Si2–O6", "group": "OH", "length_ang": 1.681, "bond_order": 0.7, "charge": -0.85, "hydrogen_bonds_accepted": 1}, {"atoms": "Si2–H10", "group": "H", "length_ang": 1.48, "bond_order": 0.89, "charge": -0.18}]}], "barrier": {"range_over_the_methods_kJ_per_mol": 29.3, "that_range_as_percent_of_ωB97M-V's_barrier": 22, "by_ωB97M-V_it_runs": "from the separate reactants to saddle 1", "its_parts_by_ωB97M-V_kJ_per_mol": {"energy_in_a_vacuum": 257.5, "the_continuum": -193.8, "zero_point_energy": 10.1, "thermal_enthalpy": -6.8, "minus_T_times_entropy": 66.9}, "the_same_rise_by_the_structures'_B3LYP-D4_kJ_per_mol": 142.9}, "rates": [{"celsius": 25, "barrier_by_ωB97M-V_kJ_per_mol": 133.9, "log10_of_the_rate_per_second_with_1_mol_per_L_of_etchant": {"ωB97M-V": -10.7, "PBE0-D3(BJ)": -11.0, "r²SCAN-D4": -10.5, "LC-ωPBE-D3(BJ)": -13.8, "ωB97M-V in C-PCM": -15.6}, "log10_of_the_dilute_rate_constant_from_the_separate_reactants_by_ωB97M-V_L_per_mol_s": -10.7}, {"celsius": 80, "barrier_by_ωB97M-V_kJ_per_mol": 146.0, "log10_of_the_rate_per_second_with_1_mol_per_L_of_etchant": {"ωB97M-V": -8.7, "PBE0-D3(BJ)": -9.0, "r²SCAN-D4": -8.5, "LC-ωPBE-D3(BJ)": -11.4, "ωB97M-V in C-PCM": -12.9}}, {"celsius": 160, "barrier_by_ωB97M-V_kJ_per_mol": 163.5, "log10_of_the_rate_per_second_with_1_mol_per_L_of_etchant": {"ωB97M-V": -6.8, "PBE0-D3(BJ)": -7.0, "r²SCAN-D4": -6.6, "LC-ωPBE-D3(BJ)": -8.9, "ωB97M-V in C-PCM": -10.1}}], "net_reaction": {"about": "That bond's reaction with the neutral reagent, between separate molecules in the continuum with no explicit water, each at 1 mol/L but for water, which is pure. Against eight measured equilibria, ωB97M-V's net reactions are 28 kJ/mol (109%) too favourable for the four in which HF replaces a borate's OH, and 6 (47%) off on average for the rest.", "smiles": "O + O[SiH]([GeH3])[GeH3] >> O[SiH](O)[GeH3] + [GeH4]", "free_energy_at_25_C_kJ_per_mol": {"ωB97M-V": -95.9, "PBE0-D3(BJ)": -78.6, "r²SCAN-D4": -91.3, "LC-ωPBE-D3(BJ)": -86.8, "CCSD(T)": -90.9, "ωB97M-V in C-PCM": -99.6}, "energy_without_thermal_terms_by_ωB97M-V_kJ_per_mol": -79.5}, "other_saddles_or_held_points": {"about": "These are the structures' own B3LYP-D4 energies, with no thermal terms, above the reactants' complex. None is on the paths above.", "list": [{"between": ["the reactants' complex", "an adduct"], "is_a_saddle": true, "energy_kJ_per_mol": 41.5, "changing_bonds_ang": ["O–H 1.18", "Si–O 2.39", "O–H 1.24"]}, {"between": ["the reactants' complex", "an adduct"], "is_a_saddle": true, "energy_kJ_per_mol": 102.1, "changing_bonds_ang": ["O–H 1.02", "Si–O 1.83", "O–H 1.26", "O–H 1.16", "O–H 1.56"]}, {"between": ["intermediate 1", "an adduct"], "is_a_saddle": true, "energy_kJ_per_mol": 124.2, "changing_bonds_ang": ["O–H 1.44", "Si–Ge 3.03", "O–H 1.45", "O–H 1.05", "O–H 1.05"]}, {"between": ["the products' complex", "an adduct"], "is_a_saddle": true, "energy_kJ_per_mol": 127.6, "changing_bonds_ang": ["Si–Ge 3.23", "Ge–H 2.45"]}]}, "starts_in_the_search": 8550, "series": ["Si(GeH₃)–GeH₃, with H or OH on the centre, in which what changes is the number of OH groups on the centre", "SiH(GeH₃)(OH)–GeH₃ with each etchant"], "structures_ang": {"the separate cluster": ["O -0.888 0.195 2.021", "Si 0.234 -0.151 0.826", "Ge 0.859 1.815 -0.393", "Ge -0.575 -1.838 -0.672", "H -1.759 0.521 1.744", "H 1.406 -0.667 1.578", "H 1.937 1.473 -1.443", "H 1.424 2.909 0.540", "H -0.359 2.405 -1.136", "H -1.830 -1.343 -1.421", "H -0.950 -3.135 0.079", "H 0.502 -2.183 -1.724"], "the reactants' complex": ["O 0.361 -0.858 1.127", "Si 1.807 -0.337 0.437", "Ge 1.540 1.912 -0.344", "Ge 2.357 -1.884 -1.300", "O -0.890 1.040 2.592", "O -1.783 -1.216 -0.303", "O -1.204 -0.231 -2.608", "O -3.094 0.538 0.997", "H -0.060 -0.221 1.765", "H 2.869 -0.361 1.480", "H 0.564 1.982 -1.538", "H 2.888 2.509 -0.798", "H 0.966 2.805 0.780", "H 1.358 -1.794 -2.470", "H 2.353 -3.331 -0.766", "H 3.765 -1.563 -1.840", "H -0.947 0.979 3.559", "H -2.405 0.790 1.658", "H -0.455 1.891 2.412", "H -0.912 -1.182 0.216", "H -2.393 -0.536 0.184", "H -0.616 -0.845 -3.078", "H -0.653 0.555 -2.442", "H -1.574 -0.837 -1.234", "H -3.842 0.197 1.512"], "saddle 1": ["O 1.417 0.211 -1.031", "Si 0.217 1.330 -0.621", "Ge -0.790 1.007 1.514", "Ge 2.747 2.106 1.432", "O 0.966 -2.262 -1.199", "O -1.011 0.859 -1.697", "O -2.666 -0.968 -1.205", "O -1.192 -2.552 0.220", "H 2.203 0.386 -0.465", "H 0.600 2.696 -1.023", "H -0.504 2.196 2.448", "H -2.323 0.848 1.380", "H -0.229 -0.279 2.154", "H 4.317 2.364 1.278", "H 2.365 3.635 1.687", "H 2.807 1.700 2.975", "H 1.166 -1.236 -1.158", "H 0.127 -2.436 -0.648", "H 0.775 -2.503 -2.125", "H -2.006 -0.188 -1.429", "H -0.871 0.967 -2.652", "H -3.407 -0.600 -0.687", "H -2.162 -1.623 -0.607", "H -1.040 -2.193 1.113", "H -1.507 -3.464 0.345"], "intermediate 1": ["O 0.751 -0.067 1.820", "Si -0.768 -0.777 1.718", "Ge -0.639 -3.141 2.002", "Ge -1.616 2.673 -0.466", "O 1.932 0.175 -2.127", "O -0.148 -1.359 -1.888", "O 1.691 1.568 0.073", "O -1.262 -0.453 0.168", "H 1.270 -0.129 2.639", "H -1.670 -0.087 2.671", "H -0.024 -3.478 3.374", "H 0.245 -3.749 0.895", "H -2.047 -3.761 1.920", "H -2.257 3.816 0.433", "H -0.122 3.291 -0.378", "H -1.931 3.352 -1.869", "H 1.907 0.746 -2.914", "H 2.770 -0.318 -2.187", "H 1.821 1.041 -0.785", "H -0.740 -1.263 -2.657", "H 0.671 -0.774 -2.042", "H 0.967 2.237 -0.101", "H 1.337 0.923 0.785", "H -1.494 0.534 -0.051", "H -0.644 -0.999 -1.034"], "saddle 2": ["O 0.780 -0.072 1.818", "Si -0.747 -0.768 1.698", "Ge -0.625 -3.137 1.964", "Ge -1.584 2.614 -0.494", "O 1.958 0.172 -2.097", "O -0.241 -1.298 -1.842", "O 1.732 1.559 0.082", "O -1.242 -0.387 0.167", "H 1.314 -0.187 2.621", "H -1.644 -0.091 2.664", "H -0.025 -3.494 3.337", "H 0.266 -3.739 0.860", "H -2.033 -3.755 1.862", "H -2.385 3.673 0.358", "H -0.150 3.318 -0.372", "H -1.931 3.140 -1.941", "H 1.981 0.734 -2.891", "H 2.771 -0.362 -2.131", "H 1.855 1.027 -0.782", "H -0.837 -1.170 -2.601", "H 0.588 -0.759 -2.016", "H 1.019 2.230 -0.088", "H 1.372 0.916 0.796", "H -1.458 0.720 -0.071", "H -0.732 -0.884 -0.901"], "the products' complex": ["O -0.006 1.256 1.813", "Si -1.024 1.798 0.645", "Ge 0.103 2.908 -1.151", "Ge -0.850 -2.700 1.646", "O -0.797 -0.849 -2.028", "O -1.841 0.529 -0.094", "O 2.064 -0.292 0.946", "O 1.615 -0.542 -1.716", "H 0.250 -2.122 2.553", "H -2.016 2.635 1.357", "H 1.573 2.452 -1.233", "H 0.088 4.434 -0.926", "H -0.576 2.609 -2.502", "H -2.128 -1.854 1.785", "H -0.373 -2.678 0.184", "H -1.150 -4.150 2.066", "H -1.250 -0.330 -1.281", "H 2.001 -1.149 1.402", "H 0.288 -0.719 -1.892", "H -2.375 -0.062 0.464", "H -1.004 -1.791 -1.883", "H 0.777 0.717 1.539", "H 2.951 0.043 1.152", "H 1.807 -0.456 -0.744", "H 1.871 0.311 -2.106"]}, "run_times": ["search by a learned potential (OrbMol-v2) plus a model of solvation (25 atoms): 448 s on 32 vCPUs (AMD EPYC).", "convergence of saddles, with the descents to their ends, by B3LYP-D4 in C-PCM water, in PySCF, 8 runs (25 atoms): 564 to 1,214 s each on 8 vCPUs (AMD EPYC, Intel Xeon).", "relaxation of the lowest candidates by B3LYP-D4 in C-PCM water, in PySCF, 5 runs (25 atoms): 85 to 1,503 s each on 8 vCPUs (AMD EPYC, Intel Xeon).", "vibrations by B3LYP-D4 in C-PCM water, in PySCF, 5 runs (25 atoms): 673 to 1,630 s each on 16 vCPUs (AMD EPYC, Intel Xeon).", "def2-TZVPD single points in PySCF, in four functionals in SMD water, and in ωB97M-V also in C-PCM and a vacuum, 14 runs (3 to 25 atoms): 18 to 1,009 s each on 4 vCPUs (AMD EPYC, Intel Xeon).", "search by a learned potential (OrbMol-v2) plus a model of solvation, 2 runs (12 to 13 atoms): 19 to 310 s each on 16 vCPUs (AMD EPYC).", "relaxation of the lowest candidates by B3LYP-D4 in C-PCM water, in PySCF, 5 runs (3 to 13 atoms): 17 to 107 s each on 4 vCPUs (AMD EPYC).", "vibrations by B3LYP-D4 in C-PCM water, in PySCF, 5 runs (3 to 13 atoms): 7 to 295 s each on 4 vCPUs (AMD EPYC, Intel Xeon).", "search by a learned potential (OrbMol-v2) plus a model of solvation, 3 runs (3 to 10 atoms): 10 to 215 s each on 4 vCPUs (AMD EPYC)."]}